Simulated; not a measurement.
{"formula": "ReTe2Cl12", "space_group": "P-1", "property": "band gap and magnetic moments under pressure", "method": {"name": "r²SCAN+rVV10, from cells of slightly less and more volume with the shape and atoms relaxed, at 0 K", "program": "dft", "known_error": "In our tests of r²SCAN on nine mostly stiff crystals without moments, the gap's dE/d ln V was on average 1.0 eV from the measured one and its dE/dP 7 meV per GPa, though a soft crystal's error per GPa can be many times that, and those tests say nothing of a magnet's slopes."}, "notes": ["Its molecules, chains or layers are only weakly bound to one another, so the modulus, and any slope per GPa, is rough.", "The slopes leave out spin–orbit coupling, which can change them.", "The remaining notes are on the crystal's structure and ground state.", "Without a U, the gap in r²SCAN+rVV10 of a compound with moments on an open d shell can be several times too narrow.", "With spin–orbit coupling a gap in r²SCAN+rVV10 is usually too narrow, so it needn't be nearer the real one than the gap without.", "The magnetic orders were compared without spin–orbit coupling, which is strong on Re, and can change which is lowest.", "r²SCAN+rVV10 can choose the wrong magnetic order, or give one to a crystal that really has none."], "caution": "Some of these results are doubtful; see the notes after them.", "values": {"gap_slope_with_pressure_meV_per_GPa": -41.8, "gap_slope_with_log_volume_eV": 0.61, "least_direct_gap_slope_with_log_volume_eV": 0.55, "log_moment_slope_with_log_volume": 0.05, "hydrostatic_bulk_modulus_GPa": 14.5}, "structure": {"cell": {"a": 6.472, "b": 6.933, "c": 10.589, "alpha": 71.52, "beta": 88.54, "gamma": 64.7}, "sites": [["Re", "1a", 0, 0, 0], ["Te", "2i", 0.2578, 0.5034, 0.75], ["Cl", "2i", -0.0026, 0.2408, 0.7845], ["Cl", "2i", 0.0283, 0.2646, 0.4342], ["Cl", "2i", 0.0789, 0.2218, 0.1018], ["Cl", "2i", 0.3989, 0.7818, 0.0104], ["Cl", "2i", 0.4383, 0.7429, 0.6941], ["Cl", "2i", 0.4897, 0.2633, 0.6387]], "relaxed_in": "r²SCAN+rVV10", "starting_structure": "a calculated one from the Materials Project"}, "ground_state": {"method": "r²SCAN+rVV10", "program": "dft", "energy_above_hull_meV_per_atom": 0, "band_gap_eV": 1.57, "band_gap_with_spin_orbit_eV": 1.41, "magnetic_order": "antiferromagnetic"}, "notes_on_the_results": {"notes": ["With 2% less and more volume (steps of 0.02 in ln V), and the shape and atoms relaxed, in the same magnetic order, the pressure changes by +0.32 and −0.27 GPa, which is a bulk modulus of 14.5 GPa. Each 1% of volume changes a by 0.35%, b by 0.48% and c by 0.36%, and the angles too.", "The r²SCAN+rVV10 gap changes by −12 meV when squeezed and by +12 meV when stretched, so dE/d ln V is 0.61 eV and dE/dP is −41.8 meV per GPa.", "The least direct gap changes by −11 meV when squeezed and by +11 meV when stretched, so its dE/d ln V is 0.55 eV and its dE/dP is −38.1 meV per GPa.", "The integral of the spin density's size, which is 0.21 μB per atom, changes by −0.11% when squeezed and by +0.10% when stretched, so d ln m/d ln V is 0.05.", "A slope of under 1 eV in the volume is within the method's error, so even its sign is unsure.", "The remaining notes are on the crystal's structure and ground state.", "The ground state's band edges weren't searched for again with spin–orbit coupling, so its gap with that may be too wide."]}, "run_times": {"this_property": ["r²SCAN+rVV10 relaxation in a fixed cell, 11 runs (30 atoms, 54 k-points, spin-polarised): from 34 s (3 steps) to 2.4 min (6 steps) on 16 vCPUs (AMD EPYC), summing to 13 min.", "r²SCAN+rVV10 single point with band energies, 3 runs (30 atoms, 54 k-points, spin-polarised): from 37 s (bands at 24 k-points) to 63 s (bands at 48 k-points) on 16 vCPUs, summing to 2.5 min.", "Together these used 4.1 vCPU-hours."]}}